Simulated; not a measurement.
{"formula": "WMoTe2Se2", "space_group": "P-6m2", "property": "self-trapping of a carrier as a small polaron", "of": {"carrier": "hole"}, "method": {"name": "r²SCAN+rVV10 supercell at one k-point, searched from several distortions in PBEsol, with the carrier's self-interaction avoided by taking its energy from an orbital of the distorted, neutral cell and its forces from a run with a twentieth of it", "program": "VASP 6.6.1, with our DFT code for the permittivities", "known_error": "In 34 cases in oxides and halides, of which only three were free holes, it agreed with measurement on whether a carrier traps itself."}, "notes": ["A starting distortion around a single atom was calculated for Mo, Te and Se, and for no other element.", "The values leave out spin–orbit coupling.", "The remaining notes are on the crystal's structure and ground state.", "Without spin–orbit coupling, a narrow gap in r²SCAN+rVV10 of a compound of Sb, Te, Hg or Tl can be too wide as well as too narrow.", "With spin–orbit coupling a gap in r²SCAN+rVV10 is usually too narrow, so it needn't be nearer the real one than the gap without."], "structure": {"cell": {"a": 3.412, "c": 13.708}, "sites": [["W", "1a", 0, 0, 0], ["Mo", "1d", "1/3", "2/3", 0.5], ["Te", "2g", 0, 0, 0.3655], ["Se", "2h", "1/3", "2/3", 0.1187]], "relaxed_in": "r²SCAN+rVV10", "starting_structure": "a calculated one from the Alexandria database"}, "values": {"trapping_energy_eV": 0.0}, "ground_state": {"method": "r²SCAN+rVV10", "program": "our DFT code", "energy_above_hull_meV_per_atom": 35, "magnetic_order": "none"}, "notes_on_the_results": {"notes": ["The supercell has 54 atoms, and its images lie 10.2 Å apart. In that cell, at one mean-value k-point, away from Γ, VASP relaxed six starting distortions with PBEsol, in which none bound the hole, and then the likeliest of them with r²SCAN+rVV10. In r²SCAN+rVV10, at that k-point, the undistorted cell's highest filled orbital is 83% on Mo and 16% on Te, counting only what lies within spheres about the atoms.", "No self-trapped hole was found. From the likeliest starting structure it spread too far to count as localised in both functionals, even when the forces that it exerts on the atoms were artificially increased. So the trapping energy is given as 0. A large polaron, wider than the cell, isn't ruled out."]}, "run_times": {"this_property": ["Our DFT code, r²SCAN single point, 2 runs (6 atoms): 8 s (98 k-points) and 11 s (363 k-points) on 4 vCPUs (AMD EPYC).", "Our DFT code, r²SCAN single point with band energies, 2 runs (6 atoms, 243 k-points): 10 s (bands at 18 k-points) and 21 s (bands at 98 k-points) on 4 vCPUs (AMD EPYC).", "Our DFT code, r²SCAN DFPT Γ-point phonons, permittivity and Born charges with their ground state (6 atoms, 363 k-points, further k-points of its own for the field's response): 38 s on 16 vCPUs (AMD EPYC)."]}}